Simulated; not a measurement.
{"formula": "ZnV2S4", "space_group": "Ima2", "property": "magnetocrystalline anisotropy and orbital moments", "method": {"name": "r²SCAN with spin–orbit coupling, in the projected form, by second variation, without the spins' canting", "program": "dft", "known_error": "Our tests hardly cover such a crystal, and so don't give its error. r²SCAN has no unique form for spins that can tilt. On 60 random magnets with small cells, in the DFT code but with older PAW data and coarser k-meshes, the spin–orbit part in its multicollinear form, which we trust less, differed from the projected form's by a median of 21%, and had the other sign for 6."}, "notes": ["The anisotropy is for 0 K, and includes the dipolar energy. We haven't tested the orbital moments against measurements.", "An element's sites are numbered as they come in the structure.", "The remaining notes are on the crystal's structure and ground state.", "r²SCAN can choose the wrong magnetic order, or give one to a crystal that really has none."], "caution": "Some of these results are doubtful; see the notes after them.", "structure": {"cell": {"a": 7.16, "b": 9.755, "c": 7.188}, "sites": [["Zn", "4b", 0.25, 0.1254, 0], ["V", "4a", 0, 0, 0.4874], ["V", "4b", 0.25, 0.7281, 0.204], ["S", "4b", 0.25, 0.0124, 0.7106], ["S", "4b", 0.25, 0.5171, 0.7517], ["S", "8c", 0.0207, 0.747, 0.9612]], "relaxed_in": "r²SCAN", "starting_structure": "a calculated one from the Alexandria database"}, "values": {"anisotropy_constant_MJ_per_m3": 0.039, "anisotropy_energy_meV_per_magnetic_atom": 0.015, "easy_axis": "b", "hard_axis": "a", "direction_is_clear_of_the_known_error": false, "spin_magnetisation_T": 0.37, "orbital_moments_μB": {"spins along b": {"V1": -0.028, "V2": -0.028}, "spins along c": {"V1": -0.025, "V2": -0.022}}}, "ground_state": {"method": "r²SCAN", "program": "dft", "energy_above_hull_meV_per_atom": 19, "magnetic_order": "ferromagnetic"}, "notes_on_the_results": {"notes": ["These values may be far off, even in sign, since it is an insulator whose V has 1 of one spin's d orbitals, and none of the other's, over 80% full.", "Spin–orbit coupling is added to the collinear state by second variation. In r²SCAN the spin moments within atomic spheres are V1 1.77, V2 1.72, S1 −0.07, S2 −0.05, S3 −0.06 μB. Without spin–orbit coupling, and on a rough k-mesh, the gap is about 0.5 eV.", "The easiest direction comes out as b. Spins along c cost 0.0153 meV per magnetic atom more, and along a, the hardest, 0.0496. The barrier between the first two is K = 0.0391 MJ/m³, to within about 0.0062 from the k-points and their smearing. K is less than semilocal functionals usually miss by in an insulator, so which direction is easier isn't settled.", "In meV per magnetic atom, the energy along c less that along b is made of +0.0151 from spin–orbit coupling in second variation and +0.0002 from the dipolar fields between the atoms (without a sample's shape). Half the change in each element's spin–orbit energy is Zn +0.0005, V +0.0156, S −0.0010. That splits what two elements cause together equally between them, and would add up to the first part if second order were exact.", "Orbital moments are means over a site's atoms, projected on orthogonalised (Löwdin) atomic orbitals, in second variation, and positive where parallel to the atom's spin.", "The anisotropy field 2|K|/M would be 0.264 T and the hardness 0.60, but no field, magnetic hardness or energy product is given as a value, since K's sign isn't settled.", "The dipolar part is summed over the spin density of the run without spin–orbit coupling. It leaves out each atom's field on itself, taking an atom to be all the points that lie nearest to it. With touching spheres as the atoms, it would be −0.0004 meV per magnetic atom, in place of +0.0002.", "In its projected form, r²SCAN sees the spin density only along the direction that is being tested, so a tilt of the spins away from that direction has no exchange field. Symmetry lets the spins cant when they lie along some of these directions. The projected form leaves out the energy of that canting, which can exceed the whole anisotropy, and reverse its sign. Second variation in the multicollinear form, which includes canting but can also give an ion a false anisotropy, above all one of spin ½, would make the whole energy along c less that along b +0.0092 meV per magnetic atom, in place of +0.0153.", "The finest k-mesh has 512 points, with a smearing of 0.05 eV. The directions are compared by their free energies at that smearing. The PAW data and the cutoff, of 429 eV, are the defaults of the DFT code.", "The remaining notes are on the crystal's structure and ground state.", "Without a U, the gap in r²SCAN of a compound with moments on an open d shell can be several times too narrow."]}, "run_times": {"this_property": ["r²SCAN single point (14 atoms, 4×4×4 k-mesh, spin-polarised): 18 s on 4 vCPUs (Intel Xeon).", "NumPy and SciPy, dipolar sum over the spin density: 7 s on 4 vCPUs (Intel Xeon).", "r²SCAN single point with force-theorem magnetic anisotropy, continued from the converged state, 2 runs (14 atoms, 4×4×4 k-mesh, 8×8×8 k-mesh for the non-self-consistent bands, spin-polarised): 2.5 to 3.3 min each on 4 vCPUs (Intel Xeon).", "Together these used 25 vCPU-minutes."]}}